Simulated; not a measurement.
{"material": "amorphous SiO₂/largely crystalline HfO₂ with an oxide layer of 75% Mo and 25% In", "family": "dipole layers between amorphous silica and largely crystalline hafnia", "design": {"dopant": "Mo", "codopant": "In", "share": 25}, "added_cations_1e14_per_cm2": {"In": 1.81, "Mo": 5.44}, "method": "Learned potentials made this structure. NEP89 quenched the two films, and PET-MAD relaxed them, and then, with every mass set to 25 u, melted the middle of the stack at 5000 K, held it at 3200 K for 4.5 ps, cooled it to 1400 K in 9 ps and then to 100 K, and relaxed it. r²SCAN at 500 eV (PAW, Γ point, dipole correction) then relaxed it for up to 12 steps, towards 0.12 eV/Å. Atoms tagged 0 stayed where the potentials put them, and those tagged 2 moved as one body. The undoped stacks' and crystalline oxides' values were calculated beforehand in the DFT code, with the same PAW files. A threshold shift is the vacuum step of a blank, which is the same stack with a layer of HfO₂, less this stack's.", "check_against_measurements": "This method missed its check: for six elements, differences between mean shifts were 0.32 V off, where 0.25 was allowed and predicting no change gives 0.44. That supports a large change's direction, and not its size. The other quantities are unchecked. No measured shift was compared for In. No measured shift was compared for Mo.", "limits": "There is no silicon channel, gate metal or fixed charge, and the layer was put at the interface by hand. The potentials have no explicit long-range electrostatics. PET-MAD's energies favour large dipoles more than r²SCAN's do, so it probably exaggerates differences between layers. The slab's free faces can set its gap. The melt's height is fixed by an assumed volume for each oxide, which the added thickness mostly repeats.", "note": "This is one small glass. Its step scatters from glass to glass by 0.6 to 1.2 V, depending on the layer, so only the mean of many is a prediction. A state's shares are as the DFT code divides it among the atoms, and another division would give other shares.", "zero_of_the_shifts": "The blank only adds HfO₂ to HfO₂, which should shift nothing, yet its vacuum step lies 0.26 ± 0.05 V from that of the stack with no layer, for an unknown cause. So the zero of these shifts is unsure by about that much, and those from the blank were mostly more negative than the measured ones.", "threshold_shift_of_all_cells_V": {"mean": -0.289, "standard_error": 0.073, "cells": 125, "mean_from_the_stack_with_no_layer": -0.028}, "r2SCAN": {"vacuum_step_hafnia_less_silica_eV": -1.811, "slab_gap_eV": 2.274, "highest_filled_state_shares": {"Si": 0.03, "O": 0.96, "Hf": 0.0, "Mo": 0.0, "In": 0.0}, "lowest_empty_state_shares": {"Si": 0.0, "O": 0.41, "Hf": 0.02, "Mo": 0.57, "In": 0.0}, "threshold_shift_V": -0.041, "largest_force_left_eV_per_angstrom": 0.102, "dopants": {"In": {"effective_coordination_number": 4.09, "oxygen_bond_angstrom": 2.074, "share_of_its_oxygens_on_Si": 0.38, "share_of_its_oxygens_on_Hf": 0.12}, "Mo": {"effective_coordination_number": 3.87, "oxygen_bond_angstrom": 1.779, "share_of_its_oxygens_on_Si": 0.05, "share_of_its_oxygens_on_Hf": 0.36}}, "Si_O_Si_bridges": 47, "oxygens_on_one_Si": 3, "O_O_bonds": 0}, "structure_from_the_learned_potentials": {"cell_angstrom": [10.5, 10.5, 30.0], "elements": "Si Si Si O O O O O Si O O O O O O O O O Si O Si O O O Si O O O O O Si O Si O O Si Si O Si Si Si O O O Si O O O Si O O Si O Si Si O O O O O O O O Si O O O Si Si O Si Si Hf O O Hf Hf O Hf O O O O O O Hf O Hf O Hf Hf O O Hf Hf O O O O Hf O O Hf O O O O Hf Hf Hf O Hf O O O O O Hf O O O O O Hf O Hf Hf O Hf O O O Hf O Hf O O O O O Hf O O O O Mo O O O O O O O O O Mo Mo O In O O O Mo Mo O O Mo O In O O O O", "tags": "10100011001001011011010010101011010110001111011001101101000110010101100012212221222112122222121212221112112111221111212111212122111122222121112111111111111111111111111111111", "positions_angstrom": [[4.738, 7.995, 11.212], [5.356, 6.507, 5.722], [5.488, 1.688, 9.041], [4.18, 5.397, 5.561], [1.628, 4.806, 5.489], [1.114, 8.47, 7.656], [4.866, 2.692, 10.099], [5.553, 4.231, 12.154], [8.049, 5.33, 5.934], [6.78, 2.412, 8.387], [0.195, 9.253, 14.711], [6.089, 2.103, 5.87], [2.906, 4.525, 7.785], [3.334, 3.507, 12.037], [0.042, 10.028, 5.857], [8.736, 2.946, 11.462], [5.148, 6.655, 12.077], [6.75, 5.894, 5.128], [2.938, 5.608, 9.044], [5.441, 9.271, 11.946], [1.043, 8.726, 6.064], [5.37, 7.982, 9.71], [2.514, 9.02, 5.504], [9.442, 9.755, 8.19], [0.304, 1.817, 9.329], [4.476, 9.098, 7.408], [1.658, 6.038, 10.004], [7.927, 3.803, 6.442], [1.836, 6.248, 15.468], [8.487, 1.21, 6.639], [9.618, 4.095, 10.642], [1.467, 1.122, 10.247], [0.017, 8.71, 8.814], [10.151, 5.017, 11.842], [3.513, 2.834, 5.848], [0.922, 10.473, 11.256], [8.853, 1.324, 11.317], [0.571, 7.324, 5.403], [4.574, 1.642, 6.221], [4.758, 7.742, 8.242], [4.752, 2.824, 11.713], [9.341, 1.209, 9.777], [5.841, 0.337, 9.869], [0.625, 9.25, 10.234], [0.358, 5.767, 5.842], [0.306, 3.359, 9.782], [1.842, 10.301, 12.625], [5.62, 6.753, 7.304], [9.351, 6.058, 8.368], [2.78, 5.87, 12.44], [8.878, 4.957, 9.475], [4.083, 9.208, 5.827], [4.064, 5.259, 10.156], [9.747, 6.505, 12.402], [9.804, 0.37, 7.061], [9.688, 7.393, 9.179], [4.896, 7.964, 5.103], [0.142, 5.61, 7.463], [4.504, 1.344, 7.826], [5.165, 1.367, 12.286], [9.405, 6.514, 13.981], [0.369, 1.413, 7.766], [4.37, 0.25, 5.403], [4.093, 5.078, 11.814], [9.456, 5.36, 5.107], [0.612, 7.37, 12.095], [3.315, 7.041, 8.408], [1.992, 6.844, 11.418], [5.992, 0.216, 11.482], [8.207, 6.273, 7.254], [3.06, 4.377, 6.162], [7.349, 2.369, 6.85], [6.333, 7.141, 19.35], [9.865, 5.138, 24.841], [6.368, 7.945, 24.896], [8.308, 10.198, 20.772], [1.119, 9.096, 24.465], [9.867, 10.388, 24.842], [8.116, 3.845, 24.47], [6.353, 7.603, 17.356], [1.117, 7.626, 23.075], [1.115, 5.102, 22.883], [2.866, 5.138, 24.837], [6.296, 2.926, 17.302], [5.378, 3.182, 20.302], [2.867, 1.262, 23.367], [2.961, 1.085, 21.242], [8.119, 9.095, 24.47], [6.364, 2.695, 24.897], [6.366, 1.259, 23.372], [1.116, 3.846, 24.465], [8.114, 2.374, 23.083], [6.389, 5.992, 21.172], [2.868, 6.512, 23.367], [8.237, 4.967, 20.817], [4.625, 10.351, 22.884], [8.136, 6.101, 19.139], [2.868, 7.948, 24.892], [4.622, 5.102, 22.885], [4.617, 3.846, 24.467], [2.844, 6.249, 21.275], [3.278, 7.62, 17.516], [1.322, 0.012, 20.574], [8.118, 7.625, 23.081], [5.018, 0.514, 18.863], [9.257, 2.302, 17.458], [8.116, 5.099, 22.887], [3.012, 7.643, 19.659], [9.691, 7.515, 19.282], [3.543, 0.21, 17.459], [4.62, 7.626, 23.079], [9.865, 1.26, 23.37], [4.968, 8.504, 19.996], [10.195, 9.262, 20.191], [3.348, 2.154, 17.76], [7.766, 8.495, 19.932], [8.116, 10.35, 22.887], [6.426, 2.048, 19.115], [6.366, 5.136, 24.844], [9.911, 1.047, 21.243], [2.584, 4.868, 17.625], [0.36, 4.074, 18.907], [1.115, 10.351, 22.883], [9.738, 2.413, 19.622], [9.87, 7.947, 24.893], [4.476, 10.308, 20.77], [4.621, 9.096, 24.468], [1.115, 2.375, 23.076], [1.048, 5.08, 20.694], [2.507, 9.752, 18.829], [6.379, 0.66, 21.159], [9.944, 3.787, 21.156], [6.368, 6.509, 23.371], [4.618, 2.376, 23.078], [9.866, 6.511, 23.369], [6.367, 10.386, 24.846], [2.868, 10.388, 24.836], [2.625, 3.906, 20.176], [2.865, 2.698, 24.891], [1.04, 1.552, 19.202], [4.371, 4.76, 20.768], [2.723, 9.015, 21.118], [9.867, 2.697, 24.894], [9.782, 6.357, 21.182], [10.465, 1.585, 14.645], [1.939, 3.318, 18.045], [9.85, 7.654, 17.372], [6.806, 5.091, 14.769], [4.337, 7.248, 15.055], [1.1, 2.877, 16.594], [7.659, 9.955, 16.466], [10.097, 0.547, 12.081], [8.186, 0.932, 19.262], [7.559, 0.509, 11.791], [5.043, 2.771, 14.724], [6.422, 8.879, 16.067], [5.964, 3.784, 15.692], [1.137, 6.768, 19.436], [6.941, 6.47, 13.223], [2.279, 0.258, 15.58], [7.877, 2.721, 15.176], [9.745, 4.544, 15.882], [9.498, 2.824, 15.828], [1.054, 0.147, 14.321], [3.102, 8.055, 11.155], [4.682, 4.955, 16.344], [3.434, 6.406, 16.224], [4.888, 9.869, 16.199], [10.297, 6.63, 15.751], [6.863, 8.182, 14.503], [8.308, 6.922, 11.789], [4.54, 6.08, 19.281], [7.895, 3.409, 19.657]]}, "structure_after_r2SCAN": {"cell_angstrom": [10.5, 10.5, 30.0], "elements": "Si Si Si O O O O O Si O O O O O O O O O Si O Si O O O Si O O O O O Si O Si O O Si Si O Si Si Si O O O Si O O O Si O O Si O Si Si O O O O O O O O Si O O O Si Si O Si Si Hf O O Hf Hf O Hf O O O O O O Hf O Hf O Hf Hf O O Hf Hf O O O O Hf O O Hf O O O O Hf Hf Hf O Hf O O O O O Hf O O O O O Hf O Hf Hf O Hf O O O Hf O Hf O O O O O Hf O O O O Mo O O O O O O O O O Mo Mo O In O O O Mo Mo O O Mo O In O O O O", "tags": "10100011001001011011010010101011010110001111011001101101000110010101100012212221222112122222121212221112112111221111212111212122111122222121112111111111111111111111111111111", "positions_angstrom": [[4.761, 7.991, 11.198], [5.356, 6.507, 5.722], [5.498, 1.675, 9.034], [4.18, 5.397, 5.561], [1.628, 4.806, 5.489], [1.114, 8.47, 7.656], [4.851, 2.665, 10.089], [5.619, 4.231, 12.089], [8.049, 5.33, 5.934], [6.78, 2.412, 8.387], [0.196, 9.131, 14.635], [6.089, 2.103, 5.87], [2.906, 4.525, 7.785], [3.403, 3.512, 12.06], [0.042, 10.028, 5.857], [8.777, 2.921, 11.459], [5.175, 6.641, 12.041], [6.75, 5.894, 5.128], [2.947, 5.602, 9.034], [5.466, 9.262, 11.931], [1.043, 8.726, 6.064], [5.387, 7.98, 9.699], [2.514, 9.02, 5.504], [9.442, 9.755, 8.19], [0.333, 1.81, 9.324], [4.476, 9.098, 7.408], [1.674, 6.026, 10.002], [7.927, 3.803, 6.442], [1.881, 6.262, 15.265], [8.487, 1.21, 6.639], [9.632, 4.077, 10.614], [1.506, 1.118, 10.235], [0.017, 8.71, 8.814], [10.178, 5.013, 11.793], [3.513, 2.834, 5.848], [0.963, 10.459, 11.228], [8.893, 1.299, 11.322], [0.571, 7.324, 5.403], [4.574, 1.642, 6.221], [4.758, 7.742, 8.242], [4.807, 2.818, 11.703], [9.386, 1.182, 9.788], [5.882, 0.328, 9.851], [0.65, 9.239, 10.221], [0.358, 5.767, 5.842], [0.329, 3.352, 9.766], [1.886, 10.247, 12.585], [5.62, 6.753, 7.304], [9.351, 6.058, 8.368], [2.827, 5.862, 12.42], [8.881, 4.932, 9.454], [4.083, 9.208, 5.827], [4.084, 5.246, 10.128], [9.756, 6.507, 12.307], [9.804, 0.37, 7.061], [9.7, 7.387, 9.185], [4.896, 7.964, 5.103], [0.142, 5.61, 7.463], [4.504, 1.344, 7.826], [5.228, 1.358, 12.256], [9.366, 6.497, 13.879], [0.369, 1.413, 7.766], [4.37, 0.25, 5.403], [4.143, 5.077, 11.78], [9.456, 5.36, 5.107], [0.643, 7.358, 12.077], [3.315, 7.041, 8.408], [2.026, 6.831, 11.406], [6.038, 0.197, 11.46], [8.207, 6.273, 7.254], [3.06, 4.377, 6.162], [7.349, 2.369, 6.85], [6.428, 6.998, 19.183], [9.962, 4.951, 24.682], [6.465, 7.758, 24.737], [8.402, 10.052, 20.608], [1.215, 8.909, 24.306], [9.964, 10.2, 24.683], [8.212, 3.658, 24.31], [6.421, 7.488, 17.199], [1.214, 7.439, 22.915], [1.212, 4.914, 22.724], [2.962, 4.951, 24.677], [6.368, 2.882, 17.194], [5.455, 3.028, 20.142], [2.964, 1.075, 23.207], [3.049, 0.923, 21.082], [8.216, 8.908, 24.31], [6.46, 2.508, 24.738], [6.463, 1.072, 23.212], [1.213, 3.659, 24.305], [8.211, 2.187, 22.924], [6.473, 5.825, 21.005], [2.964, 6.325, 23.207], [8.329, 4.82, 20.661], [4.722, 10.164, 22.725], [8.23, 5.948, 18.978], [2.964, 7.761, 24.733], [4.719, 4.915, 22.726], [4.714, 3.658, 24.308], [2.945, 6.084, 21.113], [3.354, 7.489, 17.362], [1.41, -0.139, 20.402], [8.214, 7.438, 22.921], [5.071, 0.407, 18.714], [9.291, 2.275, 17.348], [8.213, 4.911, 22.727], [3.106, 7.494, 19.488], [9.779, 7.378, 19.153], [3.579, 0.124, 17.329], [4.716, 7.439, 22.919], [9.961, 1.072, 23.21], [5.06, 8.362, 19.814], [10.278, 9.118, 20.044], [3.423, 2.078, 17.568], [7.854, 8.334, 19.803], [8.213, 10.162, 22.728], [6.521, 1.908, 18.958], [6.463, 4.949, 24.684], [10.002, 0.894, 21.087], [2.612, 4.798, 17.422], [0.438, 3.949, 18.755], [1.212, 10.164, 22.723], [9.83, 2.264, 19.477], [9.967, 7.76, 24.733], [4.573, 10.156, 20.609], [4.717, 8.909, 24.308], [1.211, 2.188, 22.916], [1.146, 4.934, 20.535], [2.568, 9.61, 18.672], [6.475, 0.508, 21.002], [10.049, 3.637, 21.003], [6.465, 6.322, 23.211], [4.714, 2.189, 22.918], [9.963, 6.323, 23.209], [6.464, 10.199, 24.686], [2.965, 10.201, 24.676], [2.721, 3.78, 19.956], [2.962, 2.511, 24.731], [1.121, 1.407, 19.032], [4.476, 4.621, 20.594], [2.814, 8.859, 20.943], [9.964, 2.51, 24.735], [9.88, 6.198, 21.028], [10.457, 1.482, 14.575], [2.02, 3.241, 17.883], [9.93, 7.591, 17.255], [6.863, 5.042, 14.683], [4.443, 7.17, 14.913], [1.15, 2.764, 16.456], [7.649, 9.896, 16.408], [10.148, 0.52, 12.078], [8.276, 0.774, 19.096], [7.608, 0.467, 11.784], [5.194, 2.645, 14.574], [6.447, 8.804, 15.948], [6.038, 3.698, 15.565], [1.226, 6.624, 19.288], [6.993, 6.432, 13.145], [2.272, 0.149, 15.497], [7.948, 2.706, 15.07], [9.86, 4.512, 15.752], [9.57, 2.795, 15.724], [1.038, 0.044, 14.254], [3.127, 8.05, 11.142], [4.658, 4.817, 16.109], [3.48, 6.318, 16.03], [4.895, 9.768, 16.068], [10.348, 6.627, 15.594], [6.929, 8.189, 14.364], [8.33, 6.922, 11.676], [4.642, 5.928, 19.101], [7.975, 3.24, 19.556]]}, "run_times": ["melt and quench of 2 cells with the learned potential PET-MAD, 64 runs (173 atoms): 3,303 to 6,552 s each on 4 vCPUs (AMD EPYC).", "r²SCAN relaxation, 128 runs (173 atoms): 122 to 1,024 s each on 16 vCPUs (AMD EPYC, Intel Xeon).", "HSE06 single point, 3 runs (173 atoms): 577 to 1,211 s each on 16 vCPUs (AMD EPYC, Intel Xeon)."]}